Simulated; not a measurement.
{"formula": "Au2GeBi", "space_group": "R-3m", "property": "optical response and colour of a metal", "method": {"name": "r²SCAN", "program": "dft", "known_error": "In our tests on 21 metals, its reflectance near 633 nm missed the measured one by 4 percentage points in the median, but by 19 to 28 in copper, TiN and AuAl₂, and in an earlier test by 38 in VN."}, "notes": ["The spectrum is that of independent particles, without local fields or spin–orbit coupling. The free electrons' damping isn't calculated, but taken as 0.1 eV. The transitions between bands are smeared by 0.1 eV, and their lifetimes, which would smooth peaks and dips, are left out.", "A reflectance is a flat surface's at normal incidence, and the colour is that of its mirror reflection in daylight. They and ε are means over polarisations. The film is free-standing and has that mean ε, and the sunlight is AM1.5G. The sphere is far smaller than the wavelength, and a value for a range is a mean over photon energy. The dip is the lowest clear local minimum from 390 to 750 nm, and its place is only rough.", "r²SCAN puts the filled d bands of Au too high, so any transitions from them begin too low, in a true metal by some tenths of an eV.", "The lowest plasmon is taken as the first energy at which ε₁ rises through zero with an ε₂ under 2, or under 5 if that zero is sharp. The strongest peak of energy loss can lie far higher. Over 8 eV ε₁ often grazes zero, so the plasmon can be many eV wide, and another zero could have counted. Its energy hasn't been tested against measurement."], "structure": {"cell": {"a": 4.034, "c": 18.818}, "sites": [["Au", "6c", 0, 0, 0.2649], ["Ge", "3a", 0, 0, 0], ["Bi", "3b", 0, 0, 0.5]], "relaxed_in": "r²SCAN", "starting_structure": "a calculated one from the Alexandria database"}, "values": {"unscreened_plasma_energy_of_free_electrons_eV": 8.31, "least_unscreened_plasma_energy_over_polarisations_eV": 7.65, "polarisation_of_plasmon_and_onset": "across c", "lowest_plasmon_eV": 9.95, "interband_onset_eV": null, "reflectance_percent": {"450 nm": 81, "550 nm": 75, "633 nm": 77, "650 nm": 77}, "permittivity_at_633_nm": {"ε1": -23, "ε2": 23}, "dip_in_reflectance": {"wavelength_nm": 540, "reflectance_percent": 74}, "interband_ε2": {"0.5 eV": 90, "0.75 eV": 80, "1 eV": 57, "1.25 eV": 40, "1.5 eV": 29, "2 eV": 22, "3 eV": 8.1, "5 eV": 3.5}, "plasmonic_quality_−ε1/ε2_at_633_nm": 0.99, "colour_CIELAB": {"L*": 90, "a*": 2, "b*": -4, "C*": 5}, "sunlight_absorbed_by_an_opaque_piece_percent": 18, "daylight_through_a_10_nm_film_percent": 14, "width_of_hyperbolic_range_eV": 0.0, "absorption_of_a_small_sphere_in_water_um2_per_um3": {"400 to 700 nm": 7.4, "700 to 1350 nm": 1.9}, "mean_interband_ε2_from_800_to_2500_nm": 58}, "ground_state": {"method": "r²SCAN", "program": "dft", "energy_above_hull_meV_per_atom": 78, "magnetic_order": "none"}, "notes_on_the_results": {"notes": ["The free electrons' plasma energy is 8.31 eV (8.6 across c and 7.6 along c). The plasmon is given for light polarised across c, where the crystal conducts best. With the transitions between bands, the lowest plasmon lies at 9.95 eV, where that polarisation's ε₁ rises through zero and ε₂, with the free electrons' part, is 1.3.", "For light polarised across c, the ε₂ of the transitions between bands is already over 1 at 0.3 eV, the lowest energy that is looked at, so no onset is given. A clear window, in which it stays under 1 just above the plasmon, is looked for only where the plasmon lies under 5 eV.", "At 633 nm, depending on the polarisation, it reflects 76% across c and 79% along c, a contrast of 4 points by the unrounded values.", "The absorption of a small sphere of it in water has no strong, clear peak between 0.5 and 5 eV, but rises to 151 μm² per μm³ by 5 eV. The sphere's plasmon needs ε₁ near −3.5 and a small ε₂."]}, "run_times": {"this_property": ["r²SCAN single point with independent-particle optics (4 atoms, 864 k-points, 61 bands, k·p interpolation between the k-points): 43 s on 4 vCPUs (Intel Xeon)."]}}